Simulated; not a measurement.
{"fragment": "SiCH2CHCH2", "formula": "SiC3H5", "face": "IrSi(011)", "about": "Part of a network of reactions for the thermal atomic layer deposition of IrSi on itself. The slab was cut from the crystal at rev-vdW-DF2's lattice (a = 5.556, b = 3.295, c = 6.265 Å), and is 7.4 Å thick, with its lowest 50% of atoms held and Si outermost. In rev-vdW-DF2 it had the lowest surface energy, by only 1 to 3%, of 38 endings of 9 low-index faces that aren't polar, each in its smallest cell, at chemical potentials midway between those of the film's equilibria with its two neighbouring solids. In rev-vdW-DF2's tests of this slab with Cl, CO and an adatom, a finer k-mesh than the energies' moved an energy of adsorption by up to 0.03 eV (1.6%), and more held layers by 0.07 eV (4.1%), where the percentages are of those energies' mean size.", "method": "Plane-wave PAW DFT. rev-vdW-DF2 made the structures and vibrations, from starts that learned potentials proposed, and r²SCAN+rVV10, optB88-vdW and RPBE are single points on those structures. optB88-vdW is close kin to rev-vdW-DF2, so their agreement shows little, and RPBE has no dispersion, so it binds large fragments too weakly. A star marks what is adsorbed. Each fragment is alone in its cell on a clean face, where a film that grows is crowded and rough. Energies are electronic, with no zero-point energy unless they say so. The slab is Ir48Si48, with its lowest 48 atoms held, in a cell of 1.57 nm² by 25 Å, with a dipole correction. Its k-mesh is 2×2 shifted for structures and 2×2 shifted for energies, which are extrapolated from a Gaussian smearing of 0.2 eV. Each energy had a search for lower electronic states. rev-vdW-DF2's also tested for a magnet, and the other methods have spin only where it found one. Free molecules and solids were relaxed in rev-vdW-DF2 too, in cells and meshes of their own, and each method has one cutoff for them and the slab. Atoms count as bonded within 1.22 times the sum of their covalent radii plus 0.1 Å, and hollows of different stacking aren't told apart. Wavenumbers are with the slab held still, so by the reduced mass the stretch of a bond to one of its atoms is too low, by up to about half where that atom is much the lighter.", "search": "The learned potential PET-MAD relaxed 112 starts, which were made by docking it at random sites. It then tried 64 changes to the lowest. Another learned potential relaxed 144 more starts. DFT relaxed 5 of the proposed structures.", "known_errors": ["Against 9 binding energies of H, O and small molecules on Ru, Rh and Ir, derived from measurements, the mean absolute error was 0.33 eV (29% of the mean size) in rev-vdW-DF2, 0.49 (43%) in r²SCAN+rVV10, 0.33 (29%) in optB88-vdW and 0.29 (25%) in RPBE. In rev-vdW-DF2, all of them were too strong. RPBE's error is mostly that of NH₃ and two alkanes, which it binds too weakly or not at all. In rev-vdW-DF2, 7 differences between them of over 0.2 eV (0.61 on average) were 25% off, and 100% had the right sign. So rev-vdW-DF2 missed our pass mark (0.2 eV and 25%, with differences under 50% off and 85% right in sign). Trends between faces are barely tested. No measured case had a halogen, a precursor or a large ligand, or was on Mo or a compound.", "A random 75 early fragments were searched again, about three times as hard and from another seed. In rev-vdW-DF2 that found a state over 0.1 eV lower (3% of a mean formation energy) in 6 of them, by at most 0.8 eV. The larger ones among them had had about 50 to 65 starts on PET-MAD, where later ones have 112."], "first_starts_that_became_something_else_on_PET-MAD": {"cyclo[CH(CH2)CH2Si]*": 9, "[CH2]1[CH]2[CH2][Si]12*": 4, "CH2CHCH2* + Si*": 2, "SiCHCHCH2* + H*": 1}, "formation_energy_eV": {"reaction": "3 CH4(g) + SiH4(g) → SiCH2CHCH2* + 5.5 H2(g)", "rev-vdW-DF2": 1.13, "r²SCAN+rVV10": 1.34, "optB88-vdW": 1.24, "RPBE": 2.21, "range": "1.08 eV, 73% of their mean size (0.21 eV without RPBE)", "signs": "agree"}, "in_rev-vdW-DF2": {"bonded": "C to 1 Si (×2); Si to 4 Ir and 2 Si", "bonds_to_the_slab_Å": {"C1–Si(s)": [1.96], "C4–Si(s)": [1.94], "Si9–Ir(s)": [2.47, 2.53, 2.57, 2.58], "Si9–Si(s)": [2.48, 2.6]}, "own_bonds_Å": {"C1–H2": 1.1, "C1–H3": 1.1, "C1–C4": 1.57, "C4–H5": 1.1, "C4–C6": 1.56, "C6–H7": 1.1, "C6–H8": 1.1, "C6–Si9": 1.93}, "bader_charge_e": -0.4, "bader_charges_e": {"C1": -0.6, "H2": 0.01, "H3": 0.02, "C4": -0.57, "H5": 0.01, "C6": -0.62, "H7": 0.03, "H8": 0.02, "Si9": 1.3}, "work_function_eV": {"clean": 4.95, "with_it": 4.59}, "d_band_centre_of_the_bonded_atoms_when_clean_eV": -2.11, "largest_move_of_a_slab_atom_Å": 0.63, "poses_and_their_eV_above_it_on_the_structures_mesh": [["C to 1 Si (×2); Si to 4 Ir and 2 Si", 0.0], ["C to 1 Si; Si to 3 Ir and 2 Si", 0.18], ["C to 1 Si; C to 1 Ir; Si to 3 Ir and 2 Si", 0.32], ["C to 1 Ir; C to 1 Si; Si to 3 Ir and 2 Si", 0.35], ["C to 1 Si; Si to 3 Ir and 1 Si", 0.35]], "structure_Å": "C1 0.00 0.00 2.07; H2 -0.93 -0.15 2.64; H3 0.77 -0.63 2.54; C4 0.45 1.50 2.13; H5 1.23 1.60 2.91; C6 -0.68 2.55 2.42; H7 -1.62 2.07 2.73; H8 -0.37 3.26 3.20; Si9 -1.01 3.47 0.76; Si(s) -0.27 -0.72 0.26; Si(s) 1.13 2.05 0.40; Si(s) -0.77 3.65 -1.71; Ir(s) 1.04 4.46 -0.34; Ir(s) -3.05 3.27 -0.61; Ir(s) -1.05 1.38 -0.75; Ir(s) -1.43 5.73 -0.39"}, "run_times": ["a search for a fragment's poses with the learned potential PET-MAD (105 atoms): 514 s on 16 vCPUs (AMD EPYC).", "relaxations with a learned potential, and not DFT (105 atoms): 20 s on one shared H100.", "rev-vdW-DF2 relaxation of a slab, 6 runs (96 to 105 atoms): 55 to 459 s each on 16 vCPUs (AMD EPYC, Intel Xeon).", "rev-vdW-DF2 single point on a slab, with a search for lower electronic states, 3 runs (96 to 105 atoms): 29 to 2,559 s each on 16 vCPUs (AMD EPYC, Intel Xeon).", "r²SCAN+rVV10 single point on a slab, with a search for lower electronic states, 2 runs (96 to 105 atoms): 116 to 523 s each on 16 vCPUs (AMD EPYC, Intel Xeon).", "optB88-vdW single point on a slab, with a search for lower electronic states, 2 runs (96 to 105 atoms): 31 to 39 s each on 16 vCPUs (AMD EPYC).", "RPBE single point on a slab, with a search for lower electronic states, 2 runs (96 to 105 atoms): 21 to 133 s each on 16 vCPUs (AMD EPYC, Intel Xeon).", "rev-vdW-DF2 force constants of an adsorbate by finite differences in the DFT code, 2 runs (105 atoms): 1,373 to 2,805 s each on 16 vCPUs (Intel Xeon)."]}